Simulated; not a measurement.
{"formula": "CoRh2Se6", "space_group": "C2/m", "property": "magnetic moments under pressure", "method": {"name": "r²SCAN, from cells of slightly less and more volume with the shape and atoms relaxed, at 0 K", "program": "dft", "known_error": "In our tests of r²SCAN on three strongly magnetic metals, the net moment's fall with pressure was within 12% of the measured one in two of them, but three times too small in YFe₂, and in 29 crystals whose d ln m/d ln V was 1 or more, another meta-GGA found no magnetic order in half, and typically differed by a factor of two in the rest."}, "notes": ["The remaining notes are on the crystal's structure and ground state.", "Without a U, r²SCAN can turn an insulating sulfide or selenide with moments into a metal, as r²SCAN did GaV₄S₈ in our tests, though most such metals had no gap in HSE06 either.", "r²SCAN can give a metal moments that are too large, or that the real one lacks, and can choose the wrong order."], "caution": "The crystal's structure or ground state is in some doubt; see the notes after the results.", "values": {"log_moment_slope_with_log_volume": 4.17, "hydrostatic_bulk_modulus_GPa": 93.9}, "structure": {"cell": {"a": 18.401, "b": 3.687, "c": 4.936, "beta": 90.14}, "sites": [["Co", "2a", 0, 0, 0], ["Rh", "4i", 0.3421, 0, 0.4784], ["Se", "4i", 0.1185, 0, 0.8125], ["Se", "4i", 0.2161, 0, 0.2604], ["Se", "4i", 0.4604, 0, 0.7086]], "relaxed_in": "r²SCAN", "starting_structure": "a calculated one from the Open Quantum Materials Database"}, "ground_state": {"method": "r²SCAN", "program": "dft", "energy_above_hull_meV_per_atom": 21, "magnetic_order": "antiferromagnetic", "kind_of_order_is_decided_in_this_method": false}, "notes_on_the_results": {"notes": ["With 2% less and more volume (steps of 0.02 in ln V), and the shape and atoms relaxed, in the same magnetic order, the pressure changes by +1.97 and −1.78 GPa, which is a bulk modulus of 93.9 GPa. Each 1% of volume changes a by 0.21%, b by 0.32% and c by 0.48%, and the angles too.", "The integral of the spin density's size, which is 0.12 μB per atom, changes by −8.33% when squeezed and by +8.37% when stretched, so d ln m/d ln V is 4.17.", "The remaining notes are on the crystal's structure and ground state.", "The magnetic order is undecided, since the lowest states are too close to rank with confidence."]}, "run_times": {"this_property": ["r²SCAN relaxation in a fixed cell, 7 runs (18 atoms, 280 k-points, spin-polarised): from 71 s (2 steps) to 1.8 min (5 steps) on 16 vCPUs (AMD EPYC), summing to 11 min."]}}